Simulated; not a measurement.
{"formula": "K2MgU2Te6", "space_group": "C2/m", "property": "magnetic ground state among collinear orders", "method": {"name": "r²SCAN+rVV10", "program": "dft", "known_error": "On compounds of Ce, Yb and the actinides in our tests, it told rightly whether a magnet has a net moment or is an antiferromagnet in 29 of 41, and gave moments to 30 of 43 that have no magnetic order. Its competing phases and elements may have used any of our builds. Put on one zero, their energies agreed within 0.13 meV per atom in nine of ten, but about one magnetic run in fifty ended in another state."}, "notes": ["The moments are spins alone, and a site's is that within a sphere whose radius is about 0.4 of its atom's shortest bond.", "A label such as Te1 counts that element's sites, in the structure's order.", "The values with spin–orbit coupling rest on a further run, with no atom moved and the spins started along c. All the others leave it out. A small change in an actinide's spin doesn't show that the coupling matters little.", "The polarisation is averaged over about 0.1 eV.", "A partly filled 5f shell has several states in r²SCAN, and a calculation can end in one that is up to 0.1 eV per atom above the lowest, with another gap and another ranking of the magnetic orders.", "The moments on uranium are the spins alone, without the orbital moment, which opposes the spin and is usually as large or larger. The real moments on uranium, and their order, may be quite different, or they may vanish.", "r²SCAN+rVV10 can give a metal moments that are too large, or that the real one lacks, and can choose the wrong order."], "caution": "Some of these results are doubtful; see the notes after them.", "values": {"magnetic_order": "ferromagnetic", "kind_of_order_is_decided_in_this_method": false, "net_moment_μB_per_formula_unit": 4.0, "magnetisation_T": 0.11, "site_moments_μB": {"U": 2.22, "Te1": -0.1, "Te2": -0.1}, "spin_polarisation_at_fermi_level_percent": 100, "whole_band_gap_of_the_insulating_spin_eV": 2.12, "with_spin_orbit": {"sizes_of_spin_moments_μB": {"U": 2.06}, "net_spin_moment_μB_per_formula_unit": 3.83}, "without_it_on_the_same_k_points": {"sizes_of_spin_moments_μB": {"U": 2.22}, "net_spin_moment_μB_per_formula_unit": 4.0}, "list_of_orders": [{"order": "spins opposed in none of the U–U pairs at 4.36 Å, all at 4.39 Å and none at 8.62 Å", "energy_meV_per_magnetic_atom": -82}, {"order": "spins opposed in all of the U–U pairs at 4.36 Å, none at 4.39 Å and all at 8.62 Å", "energy_meV_per_magnetic_atom": -0.5}, {"order": "spins opposed in none of the U–U pairs at 4.36 Å, none at 4.39 Å and all at 8.62 Å", "energy_meV_per_magnetic_atom": -0.1}, {"order": "parallel spins", "energy_meV_per_magnetic_atom": 0}]}, "structure": {"cell": {"a": 7.562, "b": 13.107, "c": 8.629, "beta": 107.1}, "sites": [["K", "4g", 0, 0.1678, 0], ["Mg", "2c", 0, 0, 0.5], ["U", "4h", 0, 0.3325, 0.5], ["Te", "4i", 0.2646, 0, 0.2902], ["Te", "8j", 0.2366, 0.1634, 0.708]], "relaxed_in": "r²SCAN+rVV10", "starting_structure": "a calculated one from the Alexandria database"}, "ground_state": {"method": "r²SCAN+rVV10", "program": "dft", "energy_above_hull_meV_per_atom": 44}, "notes_on_the_results": {"notes": ["By their coarse meshes of k-points, the list's energies can be several meV off.", "The magnetic order is undecided, since the states that were compared may fill their orbitals differently. The values are for the one that ends lowest.", "This is the lowest state found from 11 collinear starts. The list's distances and energies, per U, are from rougher runs with fewer k-points, on the structure relaxed from parallel spins. With the two compared states relaxed and with the full k-points, the best other state lies 5.4 meV per U higher. The list leaves out further states, from +3.5 up.", "The rougher runs and the final ones disagree by far more than their k-points explain, so they probably reached different fillings of the orbitals. So the differences from parallel spins in the list aren't couplings of the spins, and the order is in doubt.", "It is a half-metal, with its gap in the minority spin. DFT can miss strong correlation in the 5f bands of uranium, so the real states at the Fermi level may be quite different.", "The ground state's bands, in r²SCAN+rVV10, touch or overlap only slightly, and that functional can close a real gap.", "Spin–orbit coupling takes the ground state's density of states at the Fermi level from 0.15 to 0.20 per eV per atom."]}}